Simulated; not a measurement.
{"formula": "CdP2O6", "space_group": "Pbca", "property": "band gap", "method": {"name": "HSE06, without phonons or spin–orbit coupling, but for the values that name the coupling", "program": "dft"}, "values": {"band_gap_eV": 6.06, "gap_type": "direct", "valence_top_at": "Γ", "conduction_bottom_at": "Γ", "least_direct_gap_eV": 6.06, "band_gap_with_spin_orbit_eV": 6.06}, "structure": {"cell": {"a": 7.043, "b": 9.642, "c": 13.689}, "sites": [["Cd", "8c", 0.0515, 0.008, 0.2063], ["P", "8c", 0.0838, 0.6988, 0.097], ["P", "8c", 0.1855, 0.7107, 0.8938], ["O", "8c", 0.0157, 0.7039, 0.3722], ["O", "8c", 0.1375, 0.6529, 0.6032], ["O", "8c", 0.1405, 0.598, 0.1757], ["O", "8c", 0.1422, 0.1845, 0.4121], ["O", "8c", 0.1584, 0.6341, 0.9968], ["O", "8c", 0.2439, 0.6002, 0.8223]], "relaxed_in": "r²SCAN", "starting_structure": "a calculated one from the Materials Project"}, "ground_state": {"method": "r²SCAN", "program": "dft", "energy_above_hull_meV_per_atom": 0, "band_gap_eV": 4.85, "magnetic_order": "none"}, "notes_on_the_results": {"notes": ["Spin–orbit coupling doesn't change the gap in r²SCAN on this structure, and so is taken not to change HSE06's."], "on_the_method": {"known_error": "In our tests on 19 crystals other than halides to which it gave over 6 eV, HSE06 missed the measured gap, mostly an edge of absorption, by 0.65 eV on average, and was usually too narrow."}}, "run_times": {"this_property": ["HSE06 single point with band energies (72 atoms, 8 k-points, bands at 4 k-points): 91 s on 32 vCPUs (Intel Xeon).", "r²SCAN+SOC single point with band energies (72 atoms, 12 k-points, with a search for the band edges over many further k-points): 55 s on 16 vCPUs (AMD EPYC).", "Together these used 63 vCPU-minutes.", "Of these, the runs added for a study of the band edges with spin–orbit coupling (methods run: r²SCAN+SOC) used 15 vCPU-minutes.", "A calculation may also rest on runs that weren't added for it."]}}